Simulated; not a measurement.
{"formula": "Cu2MgSiSe2S2", "space_group": "Fmm2", "property": "self-trapping of a carrier as a small polaron", "of": {"carrier": "electron"}, "method": {"name": "r²SCAN supercell at one k-point, searched from several distortions in PBEsol, with the carrier's self-interaction avoided by taking its energy from an orbital of the distorted, neutral cell and its forces from a run with a twentieth of it, and corrected for the cell's size", "program": "VASP 6.6.1, with our DFT code for the permittivities, and pydefect 0.10.1 for the correction", "known_error": "In 34 cases in oxides and halides, of which only three were free holes, it agreed with measurement on whether a carrier traps itself."}, "notes": ["A starting distortion around a single atom was calculated for Si and Cu, and for no other element.", "The remaining notes are on the crystal's structure and ground state.", "r²SCAN puts Cu's and Ag's filled d levels too high, so such a compound's gap is typically 0.6 to 1.1 eV too narrow, and can close."], "structure": {"cell": {"a": 7.811, "b": 7.832, "c": 10.548}, "sites": [["Cu", "8b", 0.25, 0.25, 0], ["Mg", "4a", 0, 0, 0.2234], ["Si", "4a", 0, 0, 0.7328], ["Se", "8c", 0, 0.2318, 0.864], ["S", "8d", 0.2214, 0, 0.6101]], "relaxed_in": "r²SCAN", "starting_structure": "a calculated one from the Open Quantum Materials Database"}, "values": {"trapping_energy_eV": 0.0}, "ground_state": {"method": "r²SCAN", "program": "our DFT code", "energy_above_hull_meV_per_atom": 25, "magnetic_order": "none"}, "notes_on_the_results": {"notes": ["The supercell has 48 atoms, and its images lie 10.2 Å apart. In that cell, at one mean-value k-point, away from Γ, VASP relaxed two starting distortions with PBEsol, and then with r²SCAN the lowest that stayed localised and the likeliest that didn't. In r²SCAN, at that k-point, the undistorted cell's lowest empty orbital is 40% on Cu, 24% on Si, 24% on Se and 7% on S, counting only what lies within spheres about the atoms, which would miss much of it if it is s-like. The electron's level is the energy of the lowest empty orbital of the distorted, neutral cell.", "A localised electron is only metastable, and costs 0.38 eV more than a free one at the conduction-band bottom. So the trapping energy is given as 0. Its level lies 0.29 eV below that edge, and the distortion costs 0.67 eV.", "25% of its orbital is on one Si, with 16% on one Se and 24% in all on two S nearby. The Si's 2 bonds to S, of 2.16 Å, lengthen by 0.12 Å, and its 2 bonds to Se, of 2.28 Å, lengthen by 0.10 Å. The Si moves 0.21 Å relative to those neighbours.", "These energies already include pydefect's correction for the cell's small size, mostly for the ions' polarisation beyond it. It lowers the electron's energy by 0.06 eV and deepens its level by 0.13 eV, but those parts depend on the supercell, and only the totals belong to the crystal. The correction uses a high-frequency permittivity of 6.3 to 7.0 by axis, and a static permittivity of 8.5 to 8.9 by axis."]}, "run_times": {"this_property": ["Our DFT code, r²SCAN single point (8 atoms, 4×4×4 k-mesh): 8 s on 4 vCPUs (AMD EPYC).", "Our DFT code, r²SCAN DFPT Γ-point phonons, permittivity and Born charges with their ground state (8 atoms, 96 k-points, further k-points of its own for the field's response): 42 s on 16 vCPUs (AMD EPYC).", "pydefect, finite-size charge corrections, 2 runs: 3 s each on 4 vCPUs (AMD EPYC)."]}}